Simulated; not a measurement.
{"formula": "Rb3MgH5", "space_group": "I4/mcm", "property": "Bader charges", "method": {"name": "r²SCAN, with Bader's analysis of the density", "program": "our DFT code", "known_error": "In our tests on over 100 crystals, our DFT code's and VASP's mean charges of an element differed by 0.01 e in the median, and by about 0.3 e at most, in perchlorates, where our DFT code's match a calculation with all the electrons."}, "notes": ["A Bader charge is not an oxidation state: in a salt it's usually smaller, and in an alloy it also counts how the atoms share the space.", "Our own script averages the atoms' charges, and gives any maximum of the density on a bond between two like atoms of a non-metal or metalloid to those atoms.", "The remaining notes are on the crystal's structure and ground state.", "The gap in r²SCAN is typically 20 to 30% too narrow, by our tests."], "values": {"mean_charges_e": {"Rb": 0.8, "Mg": 1.6, "H": -0.8}, "mean_basin_volumes_Å3": {"Rb": 29.9, "Mg": 7.2, "H": 18.9}}, "structure": {"cell": {"a": 7.886, "c": 12.295}, "sites": [["Rb", "4a", 0, 0, 0.25], ["Rb", "8h", 0.1795, 0.6795, 0], ["Mg", "4b", 0, 0.5, 0.25], ["H", "4c", 0, 0, 0], ["H", "16l", 0.1308, 0.6308, 0.3418]], "relaxed_in": "r²SCAN", "starting_structure": "a calculated one from the Materials Project"}, "ground_state": {"method": "r²SCAN", "program": "our DFT code", "energy_above_hull_meV_per_atom": 15, "magnetic_order": "none"}, "notes_on_the_results": {"notes": ["The remaining notes are on the crystal's structure and ground state.", "The crystal's relaxation began in space group P4/ncc with 36 atoms in the primitive cell, and ended within 0.03 Å of the higher symmetry of space group I4/mcm."]}, "run_times": {"this_property": ["Our DFT code, r²SCAN single point with Bader charges (18 atoms, 5×5×5 k-mesh): 15 s on 4 vCPUs (AMD EPYC)."]}}